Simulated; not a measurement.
{"material": "A free film of cubic (fluorite, Fm-3m) CeO2 with (100) faces, 6 layers of cations thick, at its crystal's own lattice, with 1 × (O replaced by 2 Cl) on each face of the cell", "series": ["A free film of cubic (fluorite, Fm-3m) CeO2 with (100) faces, 6 layers of cations thick, at its crystal's own lattice, with both faces ended alike. What changes is the ending."], "method": "Plane-wave PAW DFT in VASP 6.6.1, with static nuclei and a 600 eV cutoff, on a neutral periodic film of Ce12O22Cl4 with 14 Å of vacuum and a dipole correction. It was cut from the crystal's r²SCAN+rVV10 structure (indexed on a cell of 5.427, 5.427 and 5.427 Å at 90.0°, 90.0° and 90.0°), with a face of 5.427 × 5.427 Å at 90.0°. Energies are on a 2×2 k-mesh that is shifted off Γ. Levels are on a 2×2 one with Γ, which can miss a band's edge, and so are HSE06's energies, as differences from r²SCAN+rVV10's. One-shot HSE06 is HSE06's energy and levels on r²SCAN+rVV10's orbitals, without self-consistency. There is no vibrational energy, substrate or electrode. The learned potential PET-MAD, with an electrostatic term of ours, relaxed 572 arrangements of a face on 2 cuts of the crystal, with the inside held, and then 63 whole films. With its steps, r²SCAN+rVV10 relaxed 7 structures, and this is the lowest that keeps the phase. The others ended +0.00, +0.10, +0.10, +0.10, +0.11 and +0.16 eV from it. No larger cell was searched, and no other phase unless the film fell into it. Every atom was free, with no symmetry. The other functionals' values are single points on that structure and on its crystal's. By our own marks, a film keeps its phase if at most a twentieth of its middle layers' bonds break, as few are new, and as vectors they lie within 0.35 Å of the crystal's on average. A bond that moves by over 1.2 Å counts as broken.", "known_errors": ["We have no measured energy for this sort of ending.", "The crystals' ionisation energies in HSE06, one-shot or self-consistent, against 9 from photoemission on oxides and GaN: 7% off on average (our mark is 10%), and 3 are too large in size; the changes between them are 71% off (mark 50%), and 24 of 27 go the right way. This missed our marks.", "A search with twice the effort, from another seed, found a lower form, by over 0.02 J/m², in 3 of 34 films with an ending or moved ions that keep their phase. The largest gain was 0.09 J/m², or 8% of their mean surface energy.", "The records give the forms so found, but a film with no such start may have missed as much.", "In PBEsol, Quantum ESPRESSO's energies for each area differ from VASP's by 1.1% on average, in 82 of our bare films.", "On average over the 20 of our bare CeO2 films that had both, one-shot HSE06 differs from self-consistent HSE06 by 1.1% in the energy for each area, -0.05 eV (-0.7%) in the ionisation energy and +1.02 eV (+32.1%) in the gap."], "thickness_at_the_crystal's_density_nm": 1.63, "r²SCAN+rVV10_phase": "Of the 48 bonds that its middle has as cut, it has broken 0, and it has made 0 new. As vectors they lie 0.04 Å from the crystal's. The coordination there is 8.0. So it keeps its phase.", "energies": {"about": "The film's energy over that of its crystal and the gases, for the area of its two faces, so it's their mean. The cell takes up 4 HCl and gives off 2 H2O, as free molecules at 0 K.", "surface_energy_J_per_m2": {"r²SCAN+rVV10": 0.688, "r²SCAN": 0.587, "PBEsol": 0.546, "LDA": 0.573, "one-shot HSE06": 0.5, "HSE06": 0.518, "spread_as_percent_of_the_main_value": 27}, "the_compound's_usual_phase": "cubic (fluorite, Fm-3m)", "the_film's_energy_over_that_phase's_crystal_and_the_gases_meV_per_cation": {"r²SCAN+rVV10": 210.7, "r²SCAN": 179.8, "PBEsol": 167.2, "LDA": 175.6, "one-shot HSE06": 153.2, "HSE06": 158.6}, "coverage": "3.40 × (O replaced by 2 Cl) per nm²", "energy_of_the_change_from_the_bare_film_eV": {"for": "each (O replaced by 2 Cl)", "r²SCAN+rVV10": -2.263, "r²SCAN": -1.997, "PBEsol": -2.009, "LDA": -2.462, "one-shot HSE06": -1.856, "HSE06": -1.866, "methods_agree_on_the_sign": "yes"}}, "r²SCAN+rVV10_stress": {"about": "The film's stress beyond its crystal's, as the mean of its two faces. It's positive where a face would shrink, and x is along the cell's first axis.", "surface_stress_N_per_m": {"xx": -2.97, "yy": -2.98, "xy": 0.15}}, "levels_eV": {"the_top's_vacuum_over_the_bottom's": {"r²SCAN+rVV10": 0.0, "r²SCAN": 0.0, "PBEsol": 0.0, "LDA": 0.0, "HSE06": 0.0}, "about_the_edges": "Against the vacuum beside each face. The film's own edges are its last filled and first empty levels, wherever in the film they lie. The crystal's edges are those of the bulk, placed by the mean potential at the middle layers' cations, so they leave out surface states and confinement.", "the_film's_own_edges": {"r²SCAN+rVV10": {"top": {"ionisation_energy": 8.17, "electron_affinity": 6.8}, "bottom": {"ionisation_energy": 8.17, "electron_affinity": 6.8}, "gap": 1.37}, "one-shot HSE06": {"top": {"ionisation_energy": 8.7, "electron_affinity": 5.08}, "bottom": {"ionisation_energy": 8.7, "electron_affinity": 5.08}, "gap": 3.62}, "HSE06": {"top": {"ionisation_energy": 8.79, "electron_affinity": 6.3}, "bottom": {"ionisation_energy": 8.79, "electron_affinity": 6.3}, "gap": 2.49}}, "the_crystal's_edges": {"r²SCAN+rVV10": {"top": {"ionisation_energy": 9.03, "electron_affinity": 6.84}, "bottom": {"ionisation_energy": 9.03, "electron_affinity": 6.84}, "gap": 2.19}, "one-shot HSE06": {"top": {"ionisation_energy": 9.58, "electron_affinity": 5.13}, "bottom": {"ionisation_energy": 9.58, "electron_affinity": 5.13}, "gap": 4.46}, "HSE06": {"top": {"ionisation_energy": 9.86, "electron_affinity": 6.35}, "bottom": {"ionisation_energy": 9.86, "electron_affinity": 6.35}, "gap": 3.51}}, "change_in_the_crystal's_ionisation_energy_from_the_bare_film_as_the_faces'_mean": {"r²SCAN+rVV10": 1.46, "one-shot HSE06": 1.45, "HSE06": 1.56, "methods_agree_on_the_sign": "yes"}}, "r²SCAN+rVV10_structure": {"about": "Coordinations are Hoppe's effective ones, with their weighted bond lengths. An anion's charge is Bader's, with its hydrogens'. A face's anions are those down to 1.2 Å under its outer layer of cations.", "space_group_within_0.05_A": "Pc", "its_cut_leaves_two_like_faces": true, "the_crystal": {"coordination": 8.0, "bond_A": 2.35, "bader_charge_e": 2.38, "anions": ["8 O on 4 cations at 2.35 Å, -1.19 e"]}, "layers_of_cations_from_the_top": {"coordination": [6.5, 7.9, 8.0, 8.0, 7.9, 6.5], "bond_A": [2.369, 2.347, 2.349, 2.349, 2.347, 2.369], "bader_charge_e": [2.29, 2.38, 2.38, 2.38, 2.38, 2.29]}, "spacings_between_them_A": [2.687, 2.718, 2.713, 2.718, 2.687], "their_changes_from_the_crystal's_percent": [-1.0, 0.2, 0.0, 0.2, -1.0], "each_face's_anions_and_any_foreign_ones_inside": {"top": ["2 Cl on 2 cations at 2.74 Å, -0.59 e", "1 O on 2 cations at 2.04 Å, -0.97 e", "1 O on 4 cations at 2.39 Å, -1.22 e"], "bottom": ["2 Cl on 2 cations at 2.74 Å, -0.59 e", "1 O on 2 cations at 2.04 Å, -0.97 e", "1 O on 4 cations at 2.39 Å, -1.22 e"]}, "cell_A": [[5.427, 0.0, 0.0], [0.0, 5.427, 0.0], [0.0, 0.0, 31.4]], "fractional_positions": {"Cl": "0.2150 0.2206 0.7770; 0.7819 0.7870 0.7769; 0.2820 0.7871 0.2231; 0.7150 0.2204 0.2230", "O": "0.7039 0.2980 0.7447; 0.2490 0.7529 0.6775; 0.2526 0.2530 0.6745; 0.7488 0.7492 0.6743; 0.7558 0.2460 0.6665; 0.2527 0.7493 0.5875; 0.2523 0.2498 0.5875; 0.7522 0.7496 0.5870; 0.7517 0.2502 0.5839; 0.2522 0.2497 0.5012; 0.2521 0.7498 0.5001; 0.7521 0.7498 0.4999; 0.7522 0.2497 0.4988; 0.2518 0.2502 0.4161; 0.2522 0.7497 0.4130; 0.7523 0.2498 0.4125; 0.7527 0.7493 0.4125; 0.2559 0.2460 0.3335; 0.2489 0.7492 0.3257; 0.7528 0.2530 0.3255; 0.7491 0.7528 0.3225; 0.2039 0.2981 0.2553", "Ce": "0.5136 0.0212 0.7154; 0.9807 0.4883 0.7153; 0.4989 0.5027 0.6299; 0.0052 0.9969 0.6297; 0.5039 0.0011 0.5432; 0.0005 0.4984 0.5432; 0.5005 0.4984 0.4568; 0.0039 0.0011 0.4568; 0.5053 0.9969 0.3703; 0.9990 0.5027 0.3701; 0.4808 0.4883 0.2847; 0.0137 0.0212 0.2846"}}, "run_times": ["a crystal's r²SCAN+rVV10 relaxation in VASP, with steps from PET-MAD (12 atoms): 352 s on 16 vCPUs (AMD EPYC).", "a search of the faces with the learned potential PET-MAD, 6 runs (36 to 38 atoms): 140 to 826 s each on 16 vCPUs (AMD EPYC, Intel Xeon).", "a film's r²SCAN+rVV10 relaxation in VASP, with steps from PET-MAD, 17 runs (36 to 38 atoms): 742 to 2,650 s each on 16 vCPUs (AMD EPYC, Intel Xeon).", "relaxations with the learned potential PET-MAD, 3 runs (36 to 38 atoms): 18 to 37 s each on 8 vCPUs (AMD EPYC).", "a film's single points in VASP, in r²SCAN+rVV10, r²SCAN, PBEsol and the LDA, with Bader's charges by critic2, 2 runs (36 to 38 atoms): 881 to 908 s each on 16 vCPUs (AMD EPYC, Intel Xeon).", "a film's one-shot HSE06 single point in VASP, after one in r²SCAN+rVV10, 2 runs (36 to 38 atoms): 349 to 521 s each on 16 vCPUs (AMD EPYC, Intel Xeon).", "a film's HSE06 single point in VASP, after one in r²SCAN+rVV10, 2 runs (36 to 38 atoms): 1,993 to 2,805 s each on 32 vCPUs (AMD EPYC, Intel Xeon).", "a crystal's single points in VASP, in r²SCAN+rVV10, r²SCAN, PBEsol and the LDA, with Bader's charges by critic2 (12 atoms): 243 s on 8 vCPUs (AMD EPYC).", "a crystal's one-shot HSE06 single point in VASP, after one in r²SCAN+rVV10, 2 runs (12 atoms): 156 to 158 s each on 8 vCPUs (AMD EPYC).", "a crystal's HSE06 single point in VASP, after one in r²SCAN+rVV10 (12 atoms): 1,001 s on 16 vCPUs (AMD EPYC).", "a crystal's single points in VASP, in r²SCAN+rVV10, r²SCAN, PBEsol and the LDA, with Bader's charges by critic2 (12 atoms): 230 s on 16 vCPUs (AMD EPYC).", "a crystal's HSE06 single point in VASP, after one in r²SCAN+rVV10 (12 atoms): 1,043 s on 32 vCPUs (AMD EPYC).", "a molecule's r²SCAN+rVV10 relaxation in VASP, and its single points in the other functionals, 2 runs (2 to 3 atoms): 239 to 457 s each on 16 vCPUs (AMD EPYC)."]}